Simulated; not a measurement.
{"formula": "LaBi5", "space_group": "Cmmm", "property": "electric field gradients and quadrupole couplings", "method": {"name": "r²SCAN+rVV10", "program": "dft", "known_error": "In our tests on 74 crystals, 83 quadrupole couplings of various elements lay typically 10% from the measured ones, and within 25% four times in five, though small ones can be far off."}, "notes": ["The gradients are for atoms at rest. Vzz is the tensor's principal value of largest size. A coupling is the size of eQVzz/h, for the isotope's tabulated quadrupole moment Q (Stone, IAEA, INDC(NDS)-0833, 2021, and for Bi arXiv:2503.19488). A site's number counts its element's sites in the structure's order. The gradients are calculated with harder PAW data than usual, which can change the gradients at elements other than Bi by about a tenth.", "Spin–orbit coupling is left out, which can move the gradients at and beside Bi. In our tests it moved some heavy elements' by next to nothing, and Bi's in Bi₂Se₃ by over half."], "caution": "Some of these results are doubtful; see the notes after them.", "structure": {"cell": {"a": 4.894, "b": 16.353, "c": 4.679}, "sites": [["La", "2a", 0, 0, 0], ["Bi", "2c", 0.5, 0, 0.5], ["Bi", "4i", 0, 0.3483, 0], ["Bi", "4j", 0, 0.1795, 0.5]], "relaxed_in": "r²SCAN+rVV10", "starting_structure": "a calculated one from the Alexandria database"}, "values": {"sites": {"La": {"Vzz_1e21_V_per_m2": -2.04, "asymmetry": 0.45, "isotope": "139La", "quadrupole_coupling_size_MHz": 10.2, "highest_NQR_line_MHz": 2.13}, "Bi1": {"Vzz_1e21_V_per_m2": 75.1, "asymmetry": 0.88, "Vzz_axis": "along b", "isotope": "209Bi", "quadrupole_coupling_size_MHz": 766, "highest_NQR_line_MHz": 119}, "Bi2": {"Vzz_1e21_V_per_m2": 38.2, "asymmetry": 0.15, "Vzz_axis": "along c", "isotope": "209Bi", "quadrupole_coupling_size_MHz": 390, "highest_NQR_line_MHz": 64.9}, "Bi3": {"Vzz_1e21_V_per_m2": 25.6, "asymmetry": 0.07, "Vzz_axis": "along a", "isotope": "209Bi", "quadrupole_coupling_size_MHz": 262, "highest_NQR_line_MHz": 43.6}}}, "ground_state": {"method": "r²SCAN+rVV10", "program": "dft", "energy_above_hull_meV_per_atom": 91, "magnetic_order": "none"}, "notes_on_the_results": {"notes": ["By Löwdin's projections, Bi1's p orbital along the axis of Vzz holds 0.92 electrons, and the two across it 1.18 each on average; Bi2's p orbital along the axis of Vzz holds 0.96 electrons, and the two across it 1.11 each on average; Bi3's p orbital along the axis of Vzz holds 0.94 electrons, and the two across it 1.05 each on average. These counts move charge from anions to cations, so they compare only between sites with like neighbours, and to about 0.03 electron. In our tests such counts followed large changes of a gradient, but not always those of about 10%.", "At La, a coarser mesh of k-points may change the gradient by up to a quarter, or by 0.04 × 10²¹ V/m² where it is small.", "Where the asymmetry is near 1, Vzz's sign and axis say little.", "The remaining notes are on the crystal's structure and ground state.", "Learned potentials relaxed some other structures of this formula and put them higher, and DFT didn't calculate them, so one may still be lower.", "Spin–orbit coupling takes the ground state's density of states at the Fermi level from 0.51 to 0.67 per eV per atom. So large a change may come from a sharp peak, and is then unreliable."]}, "run_times": {"this_property": ["r²SCAN+rVV10 single point with electric field gradients, 2 runs (6 atoms, 800 eV cutoff): 26 s (1,080 k-points) and 49 s (2,240 k-points) on 16 vCPUs (AMD EPYC).", "r²SCAN+rVV10 single point (6 atoms, 480 k-points): 41 s on 4 vCPUs (Intel Xeon).", "Together these used 23 vCPU-minutes."]}}